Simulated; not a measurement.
{"formula": "Cu2InAlTe4", "space_group": "I-42m", "property": "point defect", "of": {"defect": "In vacancy"}, "method": {"name": "r²SCAN+rVV10 supercell at one k-point, searched from several starting structures in PBEsol, corrected for its size, and set against HSE06's band edges", "program": "VASP 6.6.1, with our DFT code for the band edges and the permittivity, and pydefect 0.10.1 for the correction"}, "notes": ["Charges from +1 to −3 were calculated, in a supercell of 48 atoms whose images lie 11.4 Å apart. There, at one mean-value k-point, away from Γ, VASP relaxed 25 defect structures with PBEsol, and then, with r²SCAN+rVV10, the best at each charge that the defect held. A relaxation stops, often at its first step in the second functional, once it is predicted to gain under 4 meV more in the first or 8 meV in the second, and that gain is counted. One that runs out of steps may have up to 50 meV left. The size correction (after Kumagai and Oba) uses a static permittivity of 11.5 to 12.0 by axis.", "The remaining notes are on the crystal's structure and ground state.", "r²SCAN+rVV10 puts Cu's and Ag's filled d levels too high, so such a compound's gap is typically 0.6 to 1.1 eV too narrow, and can close.", "With spin–orbit coupling a gap in r²SCAN+rVV10 is usually too narrow, so it needn't be nearer the real one than the gap without."], "caution": "Some of these results are doubtful; see the notes after them.", "values": {"host_band_gap_eV": 1.19, "stable_charges": [0, -1, -2, -3], "further_charges_may_be_stable": true, "transition_levels": [{"charges": "0/-1", "above_valence_band_eV": 0.06, "below_conduction_band_eV": 1.14, "kind": "probably a shallow acceptor"}, {"charges": "-1/-2", "above_valence_band_eV": 0.37, "below_conduction_band_eV": 0.82}, {"charges": "-2/-3", "above_valence_band_eV": 0.69, "below_conduction_band_eV": 0.5}], "formation_energy_with_fermi_level_at_valence_band_top_eV": {"0": 2.25, "-1": 2.31, "-2": 2.68, "-3": 3.38}, "formation_energy_with_fermi_level_in_mid_gap_eV": 1.49, "growth_for_these_energies": {"favours_the_defect": "most", "chemical_potentials_from_elements_at_0_K_eV": {"In": -1.19}, "in_equilibrium_with": ["elemental Te", "solid CuInTe₂ from the Materials Project", "solid CuTe from the Materials Project"]}, "opposite_growth": {"chemical_potentials_from_elements_at_0_K_eV": {"In": -0.45}, "in_equilibrium_with": ["solid CuAlTe₂ from the Materials Project", "solid CuInTe₂ from the Materials Project", "solid Cu₁₀Al₃ (structure by analogy)", "solid InTe (structure by analogy)"], "adds_to_formation_energy_eV": 0.74}, "unpaired_electrons": {"0": 1, "-1": null, "-2": 1, "-3": 0}}, "structure": {"cell": {"a": 6.1, "c": 12.197}, "sites": [["Cu", "4d", 0, 0.5, 0.25], ["In", "2a", 0, 0, 0], ["Al", "2b", 0, 0, 0.5], ["Te", "8i", 0.2372, 0.2372, 0.3638]], "relaxed_in": "r²SCAN+rVV10", "starting_structure": "a calculated one from the Alexandria database"}, "ground_state": {"method": "r²SCAN+rVV10", "program": "our DFT code", "energy_above_hull_meV_per_atom": 3, "magnetic_order": "none"}, "notes_on_the_results": {"notes": ["Aligned by the mean electrostatic potential, HSE06's valence-band top lies 0.45 eV below r²SCAN+rVV10's, and its conduction-band bottom 0.09 eV above r²SCAN+rVV10's, whose gap is 0.65 eV with the supercell's settings. These values leave out spin–orbit coupling, which narrows the ground state's gap by 0.16 eV. Unless it is said below, a deep level stays put while those edges move, so its depth changes by that edge's shift.", "At a charge of 0, −1 and −2 the hole has a wide orbital made of the band's own states, so that hole's energy is counted from the valence-band top, and moves with it from r²SCAN to HSE06.", "At a charge of −3, its 4 nearest Te (at first 2.81 Å away) move about 0.25 Å inwards. At a charge of −2, with one unpaired electron, its 4 nearest Te (at first 2.81 Å away) move about 0.3 Å inwards. At a charge of −1, its 4 nearest Te (at first 2.81 Å away) move about 0.3 Å inwards. At a charge of 0, with one unpaired electron and 44% of the atoms' spin on four Te and one Cu, its 4 nearest Te (at first 2.81 Å away) move about 0.3 Å inwards.", "These energies put the crystal 3 meV per atom above its competing phases of other formulas, which is within the functional's error, so it is taken as level with them, which narrows the chemical potentials' range or fixes them.", "The following capture's numbers are only for information, and aren't settled, since a carrier has a wide orbital, which so small a cell confines. At a charge of −3 the defect can capture a hole from the valence-band top, which frees 0.69 eV. The atoms then move, by 1.4 amu^½ Å in mass-weighted distance, and give 0.04 eV to phonons, so the emission peaks at 0.66 eV. Of that relaxation, 0.02 eV is the correction for the cell's size, mostly for the ions' polarisation beyond it. The motion and its forces are only those within the cell. They relax too little within the cell for the phonons' energy to be told from noise, but by a classical estimate the band is 0.10 eV wide at half its height at 300 K. As it came, that energy is 22 meV, for a Huang–Rhys factor of 1.6, which is only for information. The two states' parabolas cross 3.1 eV up, which is the classical barrier to capture without light. Any error in HSE06's gap passes into these energies.", "At a charge of −1 or above, the vacancy's holes can bond the anions around it in many ways. So further starting structures brought those anions together, or moved one towards the empty site. The most promising new structures, if any, were also relaxed in r²SCAN+rVV10, and count where it finds them clearly lower. A still lower one isn't ruled out. The spin isn't settled, since with two unpaired electrons the charge of −1 lies only about 0.05 eV higher than with none.", "With the Fermi level at the conduction-band bottom, Cu on In's site and a distant vacancy of Cu together cost 1.2 eV less, so there this vacancy may turn into such a pair.", "With the Fermi level at the valence-band top, the formation energy is 2.50 eV at a charge of +1. By these runs that charge is never stable, and in a larger cell the defect may not keep it.", "With the Fermi level less than 0.07 eV below the conduction-band bottom its energy is below zero, so it would form until it had pushed the Fermi level back.", "The level (0/−1) is probably shallow, since nearly all of its depth is the correction for the cell's size. The size correction reaches 2.1 eV, so the energy at a charge of −3 is less sure. Each charge's spin was chosen at a k-point that splits degenerate levels, and in PBEsol unless another came close there, so a higher one may be the true one."], "on_the_method": {"known_error": "This sort of defect wasn't checked systematically, but donors' levels deeper than 0.1 eV were 0.4 eV from measured ones on average, and anion vacancies' 0.6 eV; formation energies were 0.5 eV off for Schottky and Frenkel pairs, nearly all in halides, and a like calculation of neutral oxygen vacancies was 0.8 eV off."}}, "run_times": {"this_property": ["Our DFT code, r²SCAN single point, 2 runs (8 atoms): 9 s (75 k-points) and 13 s (200 k-points) on 4 vCPUs (AMD EPYC).", "Our DFT code, r²SCAN single point with band energies, 3 runs (8 atoms): from 9 s (5×5×5 k-mesh, bands at 7 k-points) to 28 s (5×5×5 k-mesh, bands at 70 k-points) on 4 vCPUs, summing to 46 s.", "Our DFT code, HSE06 single point with band energies (8 atoms, 75 k-points, bands at 2 k-points): 67 s on 16 vCPUs (AMD EPYC).", "Our DFT code, r²SCAN DFPT Γ-point phonons, permittivity and Born charges with their ground state (8 atoms, 200 k-points, further k-points of its own for the field's response): 75 s on 16 vCPUs (AMD EPYC).", "pydefect, finite-size charge corrections, 28 runs: 1 to 4 s each on 4 vCPUs, summing to 67 s.", "Its runs, timed or not, include those on the perfect crystal, and any on an element, but not those behind its hull of competing phases."]}}